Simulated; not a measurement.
{"formula": "PdPt3In2Te6", "space_group": "P-3m1", "property": "electric field gradients and quadrupole couplings", "method": {"name": "r²SCAN+rVV10", "program": "our DFT code", "known_error": "These runs use's own PAW data, which differ from the ground state's."}, "notes": ["The gradients are for atoms at rest. Vzz is the tensor's principal value of largest size. A coupling is the size of eQVzz/h, for the isotope's tabulated quadrupole moment Q (Stone, IAEA, INDC(NDS)-0833, 2021).", "Spin–orbit coupling is left out, which can move the gradients at and beside Pt, In and Te. In our tests it moved some heavy elements' by next to nothing, and Bi's in Bi₂Se₃ by over half.", "We haven't compared a gradient at Pt with measurement, so the known error doesn't cover it."], "caution": "Some of these results are doubtful; see the notes after them.", "values": {"sites": {"Pd": {"Vzz_1e21_V_per_m2": 1.62, "asymmetry": 0.0, "isotope": "105Pd", "quadrupole_coupling_size_MHz": 25.8, "highest_NQR_line_MHz": 7.75}, "Pt": {"Vzz_1e21_V_per_m2": 19.2, "asymmetry": 0.15, "Vzz_axis": "towards a neighbouring In"}, "In": {"Vzz_1e21_V_per_m2": -3.04, "asymmetry": 0.0, "isotope": "115In", "quadrupole_coupling_size_MHz": 56.8, "highest_NQR_line_MHz": 9.46}, "Te": {"Vzz_1e21_V_per_m2": 9.76, "asymmetry": 0.53}}}, "structure": {"cell": {"a": 7.971, "c": 5.359}, "sites": [["Pd", "1a", 0, 0, 0], ["Pt", "3e", 0.5, 0, 0], ["In", "2d", "1/3", "2/3", 0.3034], ["Te", "6i", 0.1721, 0.8279, 0.7458]], "relaxed_in": "r²SCAN+rVV10", "starting_structure": "a calculated one from the Open Quantum Materials Database"}, "ground_state": {"method": "r²SCAN+rVV10", "program": "our DFT code", "energy_above_hull_meV_per_atom": 0, "magnetic_order": "none"}, "notes_on_the_results": {"notes": ["By Löwdin's projections in our DFT code, Pt's d orbitals hold 9.00 electrons, and dxy + dx²−y² − (dxz + dyz)/2 − dz² is −0.22, with z along the axis of Vzz. These counts move charge from anions to cations, so they compare only between sites with like neighbours, and to about 0.03 electron. A positive imbalance makes Vzz more positive, but uneven p orbitals, which aren't counted, often outweigh it.", "The gradient at Pd and Pt is what is left of large parts that cancel. In our repeats of gradients over 0.3 × 10²¹ V/m² that passed our other checks, our DFT code's and VASP's sizes differed by over a quarter at 3 of 36 sites of Pd.", "At Pd, In and Te, a coarser mesh of k-points may change the gradient by up to a quarter, or by 0.04 × 10²¹ V/m² where it is small."]}, "run_times": {"this_property": ["Our DFT code, r²SCAN+rVV10 single point with electric field gradients (12 atoms, 768 k-points): 1.8 min on 4 vCPUs (Intel Xeon).", "Our DFT code, r²SCAN+rVV10 single point with electric field gradients on a coarser k-mesh as a check (12 atoms, 432 k-points): 76 s on 4 vCPUs (Intel Xeon).", "Our DFT code, r²SCAN+rVV10 single point (12 atoms, 432 k-points): 18 s on 16 vCPUs (AMD EPYC).", "Together these used 17 vCPU-minutes."]}}